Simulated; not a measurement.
{"formula": "Pt2Si", "space_group": "I4/mmm", "property": "dilute substitutional solute", "of": {"solute": "S"}, "method": {"name": "r²SCAN supercell, relaxed in a fixed cell and corrected for its strain", "program": "our DFT code", "known_error": "In pure non-magnetic metals, plain r²SCAN missed 22 measured heats of solution by 0.13 eV on average and up to 0.5, 32 changes of volume by 0.6 Å³ and up to 3.8, with transition metals' the worst, and 18 bindings with a vacancy by 0.07 eV and up to 0.2, and all three heats at saturation were 0.3 to 0.7 eV too high; no compound was checked."}, "notes": ["One atom of S took the place of one of Si or Pt in a supercell of 48 atoms that repeats every 9.9 Å, and the atoms were relaxed in the fixed cell. Each of two unlike sites was calculated.", "No site between the atoms was calculated. Each relaxation kept its starting symmetry, so a lower form with less would have been missed. Zero-point motion and the entropy of vibrations are left out.", "The values leave out spin–orbit coupling."], "values": {"replaces": "Si", "heat_of_solution_from_its_element_eV": 1.67, "chemical_potential_of_the_replaced_atom_for_that_heat_from_its_element_eV": -1.88, "heat_of_solution_at_saturation_eV": 2.54, "change_of_volume_Å3_per_solute_atom": 3.9}, "structure": {"cell": {"a": 3.945, "c": 5.952}, "sites": [["Pt", "4d", 0, 0.5, 0.25], ["Si", "2a", 0, 0, 0]], "relaxed_in": "r²SCAN", "starting_structure": "a measured one from the Crystallography Open Database"}, "ground_state": {"method": "r²SCAN", "program": "our DFT code", "energy_above_hull_meV_per_atom": 0, "magnetic_order": "none"}, "repeats": [{"of": "a solute", "report": ["S as a solute, by VASP in r²SCAN, with the atoms where our DFT code left them, and our DFT code's values in brackets: its heat of solution is 1.66 eV (1.67), its heat at saturation is 2.53 eV (2.54) and it changes the volume by 4.1 Å³ (3.9).", "Only the sites that gave those values were repeated. The repeat keeps the first calculation's atoms and supercell, so it doesn't show whether a lower form was missed, or test the supercell's size. It takes the first calculation's corrections for finer k-points and for the cell's swelling, its bulk modulus, and its chemical potentials as counted from the elements."], "run_times": {"this_calculation": ["Our DFT code, r²SCAN single point (3 atoms, 432 k-points): 3 s on 4 vCPUs (Intel Xeon 6975P-C)."]}}], "notes_on_the_results": {"notes": ["Its heat of solution on Si is 1.67 eV, counted from orthorhombic S₈ (space group Fddd). That is for the growth of the host that favours the solute most, with a chemical potential, counted from the element at 0 K, of −1.88 eV for Si, in equilibrium with solid Pt₅Si₂ from our own calculations. It would be 2.33 eV on Pt, in the growth that favours each. So those differences aren't site preferences. In a growth in which the host is poorest in Si, the S prefers the site of Si to that of Pt by 1.37 eV. In a growth in which the host is poorest in Pt, the S prefers the site of Pt to that of Si by 0.75 eV. At saturation the heat on Si is 2.54 eV, with chemical potentials, counted from the elements at 0 K, of −0.88 eV for S and −1.88 eV for Si, in equilibrium with solid Pt₅Si₂ from our own calculations and solid PtS from the Materials Project. That heat depends on how stable solid Pt₅Si₂ really is, for which only a predicted structure was used. The higher that is, the less dissolves.", "Relaxing moves the nearest atoms: 8 Pt by 0.08 Å outwards on average. By the cell's stress and the host's bulk modulus, each atom of S would swell the crystal by 3.9 Å³, or 25% of a mean atom's volume. No moment was put on the solute."]}, "run_times": {"this_property": ["Our DFT code, r²SCAN single point, 7 runs: from 9 s (3 atoms, 3,072 k-points) to 88 s (48 atoms, 192 k-points) on 16 vCPUs (AMD EPYC), summing to 4.0 min.", "Our DFT code, r²SCAN relaxation in a fixed cell, 4 runs (48 atoms, 3×3×3 k-mesh): from 22 s to 32 s (both of those: 4 steps) on 16 vCPUs (AMD EPYC), summing to 1.8 min.", "Its runs, timed or not, include those on the perfect crystal, but not any shared ones behind its elements' energies and its competing phases."]}}